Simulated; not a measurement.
{"formula": "Rb3U3GeSe8", "space_group": "R-3m", "property": "plasma frequency and Fermi velocity", "method": {"name": "r²SCAN+rVV10", "program": "The DFT code and BoltzTraP2 26.3.1", "known_error": "In our tests on 28 metals, its plasma frequencies missed the measured ones by 13% in the median and were mostly too high, most of all in the magnets Fe and FeSn, at 1.7 and 2.6 times the measured."}, "notes": ["BoltzTraP2 interpolated the bands from 366 irreducible k-points. The sums over the Fermi surface are at 300 K, without spin–orbit coupling. The plasma frequency is Drude's, unscreened. All electrons are taken to have one mean free path λ, which isn't calculated. Correlations that make electrons heavier are left out.", "In reality an actinide's 5f bands are much changed by spin–orbit coupling and by correlation, which are left out, so these figures are only a rough guide wherever those bands reach the Fermi level.", "These are the figures of the magnetic order that is given, and can change much with that order.", "The remaining notes are on the crystal's structure and ground state.", "A partly filled 5f shell has several states in r²SCAN, and a calculation can end in one that is up to 0.1 eV per atom above the lowest, with another gap and another ranking of the magnetic orders.", "The ground state's moments on uranium are the spins alone, without the orbital moments that spin–orbit coupling brings. The real moments on uranium, and their order, may be quite different, or they may vanish.", "r²SCAN puts the filled 5f levels of uranium too high and the empty ones too low, which can close a gap, and then makes its magnetic order unreliable.", "r²SCAN+rVV10 can give a metal moments that are too large, or that the real one lacks, and can choose the wrong order."], "caution": "Some of these results are doubtful; see the notes after them.", "structure": {"cell": {"a": 8.412, "c": 23.779}, "sites": [["Rb", "9d", 0.5, 0, 0.5], ["U", "9e", 0.5, 0, 0], ["Ge", "3a", 0, 0, 0], ["Se", "6c", 0, 0, 0.2668], ["Se", "18h", 0.1658, 0.8342, 0.603]], "relaxed_in": "r²SCAN+rVV10", "starting_structure": "a calculated one from the Alexandria database"}, "values": {"plasma_frequency_eV": 1.23, "rms_fermi_velocity_1e5_m_per_s": 2.58, "resistivity_times_mean_free_path_1e-16_ohm_m2": 87.3, "lowest_plasma_frequency_eV": 0.02, "highest_plasma_frequency_eV": 1.5, "resistivity_times_mean_free_path_along_best_axis_1e-16_ohm_m2": 58.2, "resistivity_times_mean_free_path_along_worst_axis_1e-16_ohm_m2": null, "spin_polarisation_of_current_percent": 100}, "ground_state": {"method": "r²SCAN+rVV10", "program": "dft", "energy_above_hull_meV_per_atom": 33, "magnetic_order": "ferromagnetic", "kind_of_order_is_decided_in_this_method": false}, "notes_on_the_results": {"notes": ["The plasma frequency is 1.50 eV in the ab plane and 0.02 along c, with a root mean square of 1.23.", "The resistivity times λ is 58.2 × 10⁻¹⁶ Ω m² in the ab plane and over 100000 along c, with a harmonic mean of 87.3. A product of over 999 isn't given as a value, since it is only rough, and the k-mesh's noise can make it far too low.", "The mean plasma frequency is 1.23 eV for the majority spin and 0.00 eV for the minority spin, which add in squares. In these sums the two spins have 0.28 and 0.00 states per eV and atom. With one relaxation time, the current's spin polarisation is 100%, in favour of the majority spin.", "A plasma frequency under 0.2 eV may be mostly the k-mesh's noise.", "The remaining notes are on the crystal's structure and ground state.", "The magnetic order is undecided, since the lowest states are too close to rank with confidence."]}, "run_times": {"this_property": ["r²SCAN+rVV10 single point with band energies, 7 runs (15 atoms, 6×6×6 k-mesh, spin-polarised): from 72 s (bands at 28 k-points) to 3.2 min (bands at 320 k-points) on 16 vCPUs, summing to 15 min.", "BoltzTraP2, band interpolation and Boltzmann transport, 4 runs (15 atoms, 6 bands): from 2 s (28 irreducible k-points) to 3 s (366 irreducible k-points) on 4 vCPUs (AMD EPYC), summing to 9 s.", "Together these used 3.9 vCPU-hours."]}}